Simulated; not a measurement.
{"formula": "C23H18Ag2N12", "space_group": "P1", "property": "relaxed structure and formation energy", "method": {"name": "r²SCAN+rVV10", "program": "dft", "known_error": "On molecular and organic crystals with hydrogen in our tests, none with a Hubbard U, it put 14 formation energies 0.1 eV per atom below their measured enthalpies, and made volumes 5% too small, on average. Its competing phases and elements may have used one too. Put on one zero, their energies agreed within 0.13 meV per atom in nine of ten, but about one magnetic run in fifty ended in another state."}, "notes": ["The hull is built from a list of measured and predicted phases of these elements, in the same method. Most of those were relaxed by a learned potential and then loosely by DFT, which in a few left the potential's cell as it was.", "In our tests the cohesive energies of 22 transition metals missed by 0.4 eV per atom on average, and a compound carries its elements' errors in proportion.", "The formation energy leaves out zero-point energy, which matters with so much hydrogen.", "An organic compound can lie far above the hull and still keep, since its bonds change only over high barriers.", "The groups are judged by their atoms' distances, and leave out bonds to metals.", "A label such as Ag1 counts that element's sites, in the structure's order.", "The formation energy is relative to fcc Ag, graphite, N₂ molecules and H₂ molecules.", "Our list of phases has no other structure of this formula, so none was compared.", "The gap in r²SCAN+rVV10 is typically 20 to 30% too narrow, by our tests."], "values": {"formation_energy_eV_per_atom": 0.136, "energy_above_hull_meV_per_atom": 310, "cohesive_energy_eV_per_atom": 5.01, "band_gap_eV": 2.52, "gap_is_direct": false, "least_direct_gap_eV": 2.55, "density_g_per_cm3": 1.79, "volume_Å3_per_atom": 11.42, "magnetic_order": "none", "covalent_groups_of_non_metals_per_formula_unit": {"C4N3": 2, "C5H6N2": 3}, "dimensions_of_bonding": 1, "is_polar": true, "nearest_neighbours_Å": {"C–H": 1.08, "C–N": 1.16, "C–C": 1.38, "Ag–N": 2.13}, "neighbours": {"Ag1 and Ag2": "4 N at 2.13 to 2.39 Å [AgN₄, with angles of 87 to 130°]", "C1, C2, C10, C14, C22 and C23": "1 N at 1.16 Å and 1 C at 1.39 to 1.40 Å (N–C–C 178 to 179°)", "C3, C11 and C21": "3 H at 1.09 to 1.10 Å and 1 C at 1.48 to 1.49 Å", "C4 and C20": "3 C at 1.39 to 1.40 Å", "C5, C12 and C19": "1 N at 1.34 Å and 2 C at 1.40 to 1.49 Å", "C6, C7, C8, C9, C13, C15, C16, C17 and C18": "1 H at 1.08 to 1.09 Å, 1 N at 1.33 to 1.34 Å and 1 C at 1.38 to 1.40 Å (N–C–C 121 to 123°)", "N1, N2, N3 and N4": "1 C at 1.16 Å and 1 Ag at 2.13 to 2.30 Å (C–N–Ag 156 to 174°)", "N5, N6, N11 and N12": "2 C at 1.33 to 1.34 Å (118° apart) and 1 Ag at 2.34 to 2.39 Å", "N7 and N10": "2 C at 1.33 to 1.34 Å (116 to 117° apart)", "N8 and N9": "1 C at 1.16 Å", "H1, H2, H3, H4, H5, H6, H7, H8, H9, H10, H11, H12, H13, H14, H15, H16, H17 and H18": "1 C at 1.08 to 1.10 Å"}, "lowest_mixture_of_other_formulas": [{"formula": "C3H6N6", "space_group": "P2_1/c", "share_of_atoms": 0.409, "formation_energy_eV_per_atom": -0.23}, {"formula": "C", "share_of_atoms": 0.336}, {"formula": "NH3", "space_group": "P2_13", "share_of_atoms": 0.218, "formation_energy_eV_per_atom": -0.365, "structure_is_from": "the Materials Project"}, {"formula": "Ag", "share_of_atoms": 0.036}], "energy_above_that_mixture_meV_per_atom": 310}, "structure": {"cell": {"a": 7.672, "b": 8.268, "c": 10.307, "alpha": 105.32, "beta": 94.55, "gamma": 90.81}, "sites": [["Ag", "1a", 0.0104, -0.0051, -0.0057], ["Ag", "1a", 0.1789, 0.1987, 0.6596], ["C", "1a", 0.2102, 0.3764, 0.0049], ["C", "1a", 0.224, 0.6589, 0.9821], ["C", "1a", 0.2536, 0.3431, 0.3728], ["C", "1a", 0.3073, 0.5232, 0.0126], ["C", "1a", 0.3173, 0.1695, 0.3514], ["C", "1a", 0.3744, 0.9424, 0.4343], ["C", "1a", 0.3883, 0.0843, 0.2322], ["C", "1a", 0.4497, 0.8632, 0.3172], ["C", "1a", 0.4396, 0.0065, 0.8302], ["C", "1a", 0.4879, 0.5321, 0.05], ["C", "1a", 0.5725, 0.3812, 0.7325], ["C", "1a", 0.5798, 0.2297, 0.784], ["C", "1a", 0.5956, 0.9604, 0.885], ["C", "1a", 0.7025, 0.6698, 0.5986], ["C", "1a", 0.7373, 0.1785, 0.8356], ["C", "1a", 0.7451, 0.345, 0.3278], ["C", "1a", 0.8027, 0.1269, 0.4181], ["C", "1a", 0.8232, 0.2629, 0.213], ["C", "1a", 0.8764, 0.0388, 0.3011], ["C", "1a", 0.8819, 0.6744, 0.6396], ["C", "1a", 0.939, 0.8653, 0.283], ["C", "1a", 0.9641, 0.5366, 0.6673], ["C", "1a", 0.9793, 0.8215, 0.6495], ["N", "1a", 0.0348, 0.4232, 0.6914], ["N", "1a", 0.0556, 0.9459, 0.6551], ["N", "1a", 0.1315, 0.2534, 1], ["N", "1a", 0.1529, 0.7709, 0.9559], ["N", "1a", 0.309, 0.0948, 0.4515], ["N", "1a", 0.4318, 0.1401, 0.7801], ["N", "1a", 0.4555, 0.9334, 0.2148], ["N", "1a", 0.5545, 0.67, 0.5643], ["N", "1a", 0.6375, 0.5377, 0.0805], ["N", "1a", 0.7362, 0.2773, 0.4312], ["N", "1a", 0.7453, 0.0457, 0.8855], ["N", "1a", 0.8878, 0.1108, 0.1999], ["H", "1a", -0.039, 0.8349, 0.3795], ["H", "1a", 0.2298, 0.3759, 0.2774], ["H", "1a", 0.1335, 0.3556, 0.4242], ["H", "1a", 0.3664, 0.8821, 0.5151], ["H", "1a", 0.3185, 0.9358, 0.8262], ["H", "1a", 0.351, 0.4331, 0.4377], ["H", "1a", 0.391, 0.142, 0.1491], ["H", "1a", 0.441, 0.4303, 0.7356], ["H", "1a", 0.5057, 0.741, 0.3058], ["H", "1a", 0.6011, 0.8549, 0.929], ["H", "1a", 0.6655, 0.4783, 0.7927], ["H", "1a", 0.6062, 0.3515, 0.6277], ["H", "1a", 0.6894, 0.467, 0.3367], ["H", "1a", 0.7971, 0.0722, 0.5028], ["H", "1a", 0.8418, 0.775, 0.2182], ["H", "1a", 0.8591, 0.2478, 0.8372], ["H", "1a", 0.8342, 0.3203, 0.1308], ["H", "1a", 1.0601, 0.851, 0.2327]], "relaxed_in": "r²SCAN+rVV10", "before_relaxation": {"source": "a measured one from the Crystallography Open Database", "space_group": "P1", "cell": {"a": 7.818, "b": 8.268, "c": 10.397, "alpha": 102.72, "beta": 93.55, "gamma": 90.32}, "sites": [["Ag", "1a", 0, 0, 0], ["Ag", "1a", 0.1891, 0.2011, 0.6566], ["C", "1a", 0.2024, 0.3714, 0.0018], ["C", "1a", 0.2158, 0.6557, 0.982], ["C", "1a", 0.2803, 0.3575, 0.3701], ["C", "1a", 0.2979, 0.5178, 0.0111], ["C", "1a", 0.3211, 0.1761, 0.3528], ["C", "1a", 0.3604, 0.9422, 0.4292], ["C", "1a", 0.3902, 0.0906, 0.2374], ["C", "1a", 0.4281, 0.8625, 0.3127], ["C", "1a", 0.4556, 0.0071, 0.8234], ["C", "1a", 0.4874, 0.5236, 0.0541], ["C", "1a", 0.5695, 0.3795, 0.7337], ["C", "1a", 0.5809, 0.2274, 0.7815], ["C", "1a", 0.5982, 0.9595, 0.8846], ["C", "1a", 0.7259, 0.6745, 0.6007], ["C", "1a", 0.7398, 0.183, 0.8361], ["C", "1a", 0.7496, 0.3417, 0.3359], ["C", "1a", 0.7945, 0.1116, 0.4243], ["C", "1a", 0.8285, 0.2678, 0.2222], ["C", "1a", 0.8643, 0.0309, 0.3085], ["C", "1a", 0.8871, 0.6783, 0.6398], ["C", "1a", 0.9306, 0.8572, 0.2834], ["C", "1a", 0.9713, 0.5368, 0.6621], ["C", "1a", 0.9774, 0.8302, 0.6541], ["N", "1a", 0.0408, 0.4262, 0.6888], ["N", "1a", 0.0556, 0.9538, 0.6618], ["N", "1a", 0.1349, 0.2502, 0.9933], ["N", "1a", 0.1434, 0.7719, 0.9647], ["N", "1a", 0.3051, 0.0905, 0.4464], ["N", "1a", 0.4443, 0.1431, 0.7718], ["N", "1a", 0.4473, 0.9403, 0.2148], ["N", "1a", 0.5765, 0.6802, 0.5602], ["N", "1a", 0.6237, 0.535, 0.0771], ["N", "1a", 0.7389, 0.2707, 0.4368], ["N", "1a", 0.7474, 0.0536, 0.8873], ["N", "1a", 0.8826, 0.1027, 0.2043], ["H", "1a", 0.0218, 0.8495, 0.3507], ["H", "1a", 0.1938, 0.3716, 0.3013], ["H", "1a", 0.2359, 0.3983, 0.4572], ["H", "1a", 0.3547, 0.885, 0.4987], ["H", "1a", 0.3554, 0.9394, 0.8161], ["H", "1a", 0.3846, 0.4203, 0.363], ["H", "1a", 0.3961, 0.148, 0.168], ["H", "1a", 0.4512, 0.3933, 0.7015], ["H", "1a", 0.4614, 0.7502, 0.3022], ["H", "1a", 0.5967, 0.8662, 0.9239], ["H", "1a", 0.604, 0.474, 0.8058], ["H", "1a", 0.6456, 0.3738, 0.6614], ["H", "1a", 0.7014, 0.448, 0.3412], ["H", "1a", 0.7852, 0.0565, 0.4947], ["H", "1a", 0.837, 0.7795, 0.2873], ["H", "1a", 0.8402, 0.2478, 0.8351], ["H", "1a", 0.846, 0.3287, 0.1564], ["H", "1a", 0.9764, 0.8294, 0.1957]]}}, "measured": ["Measured at 123 K: a = 7.818 Å, b = 8.268 Å, c = 10.397 Å, α = 102.72°, β = 93.55° and γ = 90.32° (Inorganic Chemistry, 2003; COD 4313495). The relaxed volume is 4.0% smaller. In the measured cell, the relaxed fractional coordinates put every atom but H within 0.25 Å of its measured place, and every H within 0.89 Å. A measured place of H is often rough, above all where it was found with X-rays, which hardly see H and put it too near the atom that it is bonded to. One C atom's nearest C in the measured crystal lies at 1.30 Å, and in the relaxed one those two lie 1.40 Å apart. One C atom's nearest N in the measured crystal lies at 1.08 Å, and in the relaxed one those two lie 1.16 Å apart. Either the calculation or the measurement may be at fault, since published coordinates are often much less sure than the cell."], "notes_on_the_results": {"notes": ["DFT reaches this structure both by itself and after a learned potential has taken the relaxation's first steps. No distortion of lower symmetry was looked for, except any that an order of spins or orbitals brings, so the crystal may be unstable against one.", "The strongest bonds, judged by their lengths, form chains, and the shortest contact between those is N–H at 2.27 Å. Between atoms other than H it is C–N at 3.17 Å.", "No moments survive from a start with parallel spins.", "The band gap is indirect, from the zone-boundary point k = (0, 0, 0.5) to Γ. The least direct gap lies at Γ. Here k is in the reciprocal axes of the conventional cell."]}, "run_times": {"relaxation_and_ground_state": ["The learned potential PET-MAD, first guess at the structure, which DFT may not use (55 atoms): 57 s on 4 vCPUs (AMD EPYC).", "r²SCAN+rVV10 single point, 2 runs (55 atoms, 18 k-points, spin-polarised): 32 to 33 s each on 16 vCPUs (AMD EPYC).", "r²SCAN+rVV10 relaxation, 4 runs (55 atoms): from 23 s (18 k-points, 2 steps) to 64 s (18 k-points, 13 steps) on 16 vCPUs (AMD EPYC), summing to 3.0 min.", "r²SCAN+rVV10 single point with band energies, 2 runs (55 atoms, 18 k-points): 33 s (bands at 36 k-points) and 50 s (bands at 77 k-points) on 16 vCPUs (AMD EPYC).", "Together these used 92 vCPU-minutes."]}}